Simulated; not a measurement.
{"series": "2 H at the O vacancy of monoclinic HfO₂ in a stack of monoclinic HfO₂(001) on amorphous SiO₂, by its depth at interface 1, monoclinic HfO₂(001) under amorphous SiO₂", "what_changes": "its depth, and with it the local bonds and strain, which differ from site to site", "about": "These values are gathered from the members' own records, and the series may have further members that aren't given here. A pair of members is compared in the methods that have both. The methods disagree on it if two put it in opposite orders, each by more than any stated margin, and it's otherwise too close to tell if one is within that margin. Signs are counted likewise. A percentage is null where the mean size is within the margin. Agreement between methods doesn't show that they're right.", "quantities": [{"quantity": "the binding energy against the free atoms or radicals, in eV, with the Fermi level at mid-gap in monoclinic HfO₂", "methods_and_checks": ["Plane-wave PAW DFT, with waves that fade out about a cutoff of 510 eV and end at 561, the one k-point (¼, ¼, ¼) and 0.01 eV of Gaussian smearing. The meta-GGA r²SCAN and the screened hybrid HSE06 each relaxed all the atoms, at a fixed lattice. The learned potential PET-MAD proposed the forms. Each defect is in its lowest held charge, and a group such as OH is whole unless a note says otherwise. A layer's band edges are calculated apart, in the same functional on a k-mesh, and lined up by the potential at its inner atoms. They are the bulk material's, and lack a thin layer's confinement, though a monolayer's are those of the lone sheet. A crystal's have r²SCAN's shift from spin–orbit coupling, which nothing else has, and a glass's lie in the tails of its bands. Against 10 measured activation energies of H₂'s reaction with dangling bonds and of the H's loss, with zero-point terms, HSE06 was 0.35 eV off on average (16% of their size). That missed our marks, but beat predicting no change between like cases. The others' mean misses were: HISS 0.36 eV (17%), r²SCAN 0.39 eV (18%). At the Si and Ge of a channel, its barriers counted from H₂ in the gas were on average 0.33 eV too low (21%), and its energies to free an H atom 0.48 eV too high (18%). Some of the measured barriers count from H₂ dissolved in the oxide, which could move that first error by 0.1 eV (6%) either way. Those are all in Si, SiGe, SiC or SiO₂, and no other material's, passivant's or step's energy was checked. r²SCAN's anharmonic X–H stretches were on average 2.6% from 12 measured ones, some of them on free surfaces. That failed our check, as it did no better between like cases than predicting no change. Against 10 measured levels of dangling bonds at Si and SiC under SiO₂, HSE06 was 0.58 eV off on average (28% of the gap). That failed our check, as it did no better between like cases than predicting no change. On Si its +1/0 levels were on average 0.31 eV too low (28%), and its 0/−1 levels 0.13 eV too high (12%). On SiC those of a C adatom over a second-layer C, which may not be the measured centre, were 2.01 eV too high (62%). Against 46 measured levels of main-group defects in bulk crystals, placed in the middle of such stacks' channels, HSE06 gave a value for 43, and was 0.13 eV off on average (7% of the gap). That missed our marks, but beat predicting no change between like cases. Against 24 measured levels of transition metals placed likewise, HSE06 was 0.18 eV off on average (13% of the gap). That passed our check. Against 9 measured levels in insulators, which are less surely assigned, HSE06 gave a value for 7, and was 0.54 eV off on average (8% of the insulator's calculated gap), mostly too low. That missed our marks, but beat predicting no change between like cases. Against 36 measured valence offsets at insulators, HSE06 was 0.73 eV off on average (36% of their size), mostly too low. That missed our marks, but beat predicting no change between like cases. HSE06's isotropic hyperfine couplings were a median of 22% from 9 measured ones. That missed our marks, but beat predicting no change between like cases. For monoclinic HfO₂(001) on amorphous SiO₂, the HSE06 barrier for holes from monoclinic HfO₂ into amorphous SiO₂, as a mean over its interfaces, is 0.44 eV (43%) under the median of 2 laboratories' measurements."], "members": [{"member": "at a depth of 0.7 Å (O191, which was bonded to two Hf)", "note": "At mid-gap HSE06 has the charge +2 when bare, and +2 with the passivant. In HSE06's charge +4 the passivant has left the vacancy's neighbours, and bonds only to O138 and O149. That charge's energies and levels are those of the open vacancy with the passivant beside it. In HSE06's charge +3 the passivant has left the vacancy's neighbours, and bonds only to O138 and O149. That charge's energies and levels are those of the open vacancy with the passivant beside it. With the passivant: In r²SCAN charge +4 lies 0.47 eV lower, by its relaxation alone, once the defect has moved to a site nearby, which isn't counted here. With the passivant: In charge +1 the atoms ended in different forms in HSE06 and r²SCAN, so part of their difference is one of structure.", "HSE06": 4.91, "HISS": 5.18, "r²SCAN": 4.98}, {"member": "at a depth of 1.5 Å (O129, which was bonded to three Hf)", "note": "At mid-gap HSE06 has the charge +2 when bare, and +2 with the passivant. In HSE06's charge +4 the passivant has left the vacancy's neighbours, and bonds only to O241 and O245. That charge's energies and levels are those of the open vacancy with the passivant beside it. In HSE06's charge +3 the passivant has left the vacancy's neighbours, and bonds only to O241 and O245. That charge's energies and levels are those of the open vacancy with the passivant beside it. With the passivant: In HSE06 these atoms have left their sites in the clean stack, by up to 1.6 Å: in charge +4, Hf47. The energies and levels of such a charge include that rearrangement.", "HSE06": 6.12, "HISS": 6.33, "r²SCAN": 6.22}, {"member": "at a depth of 2.5 Å (O114, which was bonded to four Hf)", "note": "At mid-gap HSE06 has the charge +2 when bare, and +2 with the passivant. In HSE06's charge +4 the passivant has left the vacancy's neighbours, and bonds only to O191 and O241. That charge's energies and levels are those of the open vacancy with the passivant beside it. In HSE06's charge +3 the passivant has left the vacancy's neighbours, and bonds only to O191 and O241. That charge's energies and levels are those of the open vacancy with the passivant beside it.", "HSE06": 5.73, "HISS": 5.9, "r²SCAN": 5.85}, {"member": "at a depth of 5.9 Å (O52, which was bonded to three Hf)", "note": "At mid-gap HSE06 has the charge +2 when bare, and +2 with the passivant. In HSE06's charge +4 the passivant has left the vacancy's neighbours, and bonds only to O99 and O92. That charge's energies and levels are those of the open vacancy with the passivant beside it. In HSE06's charge +3 the passivant has left the vacancy's neighbours, and bonds only to O92 and O99. That charge's energies and levels are those of the open vacancy with the passivant beside it. With the passivant: In HSE06 the far atoms' potential fits the model of charge −4 poorly, so its correction is less sure.", "HSE06": 6.1, "HISS": 6.3, "r²SCAN": 6.18}], "agreement": {"margin": 0.05, "all methods": {"on_each_member's_sign": {"agree": 4, "disagree": 0}, "on_each_pair's_order": {"agree": 5, "disagree": 0, "too_close_to_tell": 1}}, "HISS against HSE06": {"on_each_member's_sign": {"agree": 4, "disagree": 0}, "on_each_pair's_order": {"agree": 5, "disagree": 0, "too_close_to_tell": 1}, "mean_difference": 0.212, "mean_absolute_difference_as_percent_of_the_mean_size": 3.7, "mean_absolute_difference_in_changes_between_members_as_percent_of_their_mean_size": 7.7}, "r²SCAN against HSE06": {"on_each_member's_sign": {"agree": 4, "disagree": 0}, "on_each_pair's_order": {"agree": 5, "disagree": 0, "too_close_to_tell": 1}, "mean_difference": 0.0925, "mean_absolute_difference_as_percent_of_the_mean_size": 1.6, "mean_absolute_difference_in_changes_between_members_as_percent_of_their_mean_size": 4.2}}}, {"quantity": "the energy that passivation takes up, in eV, with atoms exchanged with their elements and the Fermi level at mid-gap in monoclinic HfO₂", "methods_and_checks": ["Plane-wave PAW DFT, with waves that fade out about a cutoff of 510 eV and end at 561, the one k-point (¼, ¼, ¼) and 0.01 eV of Gaussian smearing. The meta-GGA r²SCAN and the screened hybrid HSE06 each relaxed all the atoms, at a fixed lattice. The learned potential PET-MAD proposed the forms. Each defect is in its lowest held charge, and a group such as OH is whole unless a note says otherwise. A layer's band edges are calculated apart, in the same functional on a k-mesh, and lined up by the potential at its inner atoms. They are the bulk material's, and lack a thin layer's confinement, though a monolayer's are those of the lone sheet. A crystal's have r²SCAN's shift from spin–orbit coupling, which nothing else has, and a glass's lie in the tails of its bands. Against 10 measured activation energies of H₂'s reaction with dangling bonds and of the H's loss, with zero-point terms, HSE06 was 0.35 eV off on average (16% of their size). That missed our marks, but beat predicting no change between like cases. The others' mean misses were: HISS 0.36 eV (17%), r²SCAN 0.39 eV (18%). At the Si and Ge of a channel, its barriers counted from H₂ in the gas were on average 0.33 eV too low (21%), and its energies to free an H atom 0.48 eV too high (18%). Some of the measured barriers count from H₂ dissolved in the oxide, which could move that first error by 0.1 eV (6%) either way. Those are all in Si, SiGe, SiC or SiO₂, and no other material's, passivant's or step's energy was checked. r²SCAN's anharmonic X–H stretches were on average 2.6% from 12 measured ones, some of them on free surfaces. That failed our check, as it did no better between like cases than predicting no change. Against 10 measured levels of dangling bonds at Si and SiC under SiO₂, HSE06 was 0.58 eV off on average (28% of the gap). That failed our check, as it did no better between like cases than predicting no change. On Si its +1/0 levels were on average 0.31 eV too low (28%), and its 0/−1 levels 0.13 eV too high (12%). On SiC those of a C adatom over a second-layer C, which may not be the measured centre, were 2.01 eV too high (62%). Against 46 measured levels of main-group defects in bulk crystals, placed in the middle of such stacks' channels, HSE06 gave a value for 43, and was 0.13 eV off on average (7% of the gap). That missed our marks, but beat predicting no change between like cases. Against 24 measured levels of transition metals placed likewise, HSE06 was 0.18 eV off on average (13% of the gap). That passed our check. Against 9 measured levels in insulators, which are less surely assigned, HSE06 gave a value for 7, and was 0.54 eV off on average (8% of the insulator's calculated gap), mostly too low. That missed our marks, but beat predicting no change between like cases. Against 36 measured valence offsets at insulators, HSE06 was 0.73 eV off on average (36% of their size), mostly too low. That missed our marks, but beat predicting no change between like cases. HSE06's isotropic hyperfine couplings were a median of 22% from 9 measured ones. That missed our marks, but beat predicting no change between like cases. For monoclinic HfO₂(001) on amorphous SiO₂, the HSE06 barrier for holes from monoclinic HfO₂ into amorphous SiO₂, as a mean over its interfaces, is 0.44 eV (43%) under the median of 2 laboratories' measurements."], "members": [{"member": "at a depth of 0.7 Å (O191, which was bonded to two Hf)", "note": "At mid-gap HSE06 has the charge +2 when bare, and +2 with the passivant. In HSE06's charge +4 the passivant has left the vacancy's neighbours, and bonds only to O138 and O149. That charge's energies and levels are those of the open vacancy with the passivant beside it. In HSE06's charge +3 the passivant has left the vacancy's neighbours, and bonds only to O138 and O149. That charge's energies and levels are those of the open vacancy with the passivant beside it. With the passivant: In r²SCAN charge +4 lies 0.47 eV lower, by its relaxation alone, once the defect has moved to a site nearby, which isn't counted here. With the passivant: In charge +1 the atoms ended in different forms in HSE06 and r²SCAN, so part of their difference is one of structure.", "HSE06": -0.38, "HISS": -0.65}, {"member": "at a depth of 1.5 Å (O129, which was bonded to three Hf)", "note": "At mid-gap HSE06 has the charge +2 when bare, and +2 with the passivant. In HSE06's charge +4 the passivant has left the vacancy's neighbours, and bonds only to O241 and O245. That charge's energies and levels are those of the open vacancy with the passivant beside it. In HSE06's charge +3 the passivant has left the vacancy's neighbours, and bonds only to O241 and O245. That charge's energies and levels are those of the open vacancy with the passivant beside it. With the passivant: In HSE06 these atoms have left their sites in the clean stack, by up to 1.6 Å: in charge +4, Hf47. The energies and levels of such a charge include that rearrangement.", "HSE06": -1.59, "HISS": -1.8, "r²SCAN": -1.55}, {"member": "at a depth of 2.5 Å (O114, which was bonded to four Hf)", "note": "At mid-gap HSE06 has the charge +2 when bare, and +2 with the passivant. In HSE06's charge +4 the passivant has left the vacancy's neighbours, and bonds only to O191 and O241. That charge's energies and levels are those of the open vacancy with the passivant beside it. In HSE06's charge +3 the passivant has left the vacancy's neighbours, and bonds only to O191 and O241. That charge's energies and levels are those of the open vacancy with the passivant beside it.", "HSE06": -1.2, "HISS": -1.38, "r²SCAN": -1.18}, {"member": "at a depth of 5.9 Å (O52, which was bonded to three Hf)", "note": "At mid-gap HSE06 has the charge +2 when bare, and +2 with the passivant. In HSE06's charge +4 the passivant has left the vacancy's neighbours, and bonds only to O99 and O92. That charge's energies and levels are those of the open vacancy with the passivant beside it. In HSE06's charge +3 the passivant has left the vacancy's neighbours, and bonds only to O92 and O99. That charge's energies and levels are those of the open vacancy with the passivant beside it. With the passivant: In HSE06 the far atoms' potential fits the model of charge −4 poorly, so its correction is less sure.", "HSE06": -1.57, "HISS": -1.77, "r²SCAN": -1.51}]}, {"quantity": "the level +4/+3 with the passivant, in eV over the valence edge of monoclinic HfO₂", "methods_and_checks": ["Plane-wave PAW DFT, with waves that fade out about a cutoff of 510 eV and end at 561, the one k-point (¼, ¼, ¼) and 0.01 eV of Gaussian smearing. The meta-GGA r²SCAN and the screened hybrid HSE06 each relaxed all the atoms, at a fixed lattice. The learned potential PET-MAD proposed the forms. Each defect is in its lowest held charge, and a group such as OH is whole unless a note says otherwise. A layer's band edges are calculated apart, in the same functional on a k-mesh, and lined up by the potential at its inner atoms. They are the bulk material's, and lack a thin layer's confinement, though a monolayer's are those of the lone sheet. A crystal's have r²SCAN's shift from spin–orbit coupling, which nothing else has, and a glass's lie in the tails of its bands. Against 10 measured activation energies of H₂'s reaction with dangling bonds and of the H's loss, with zero-point terms, HSE06 was 0.35 eV off on average (16% of their size). That missed our marks, but beat predicting no change between like cases. The others' mean misses were: HISS 0.36 eV (17%), r²SCAN 0.39 eV (18%). At the Si and Ge of a channel, its barriers counted from H₂ in the gas were on average 0.33 eV too low (21%), and its energies to free an H atom 0.48 eV too high (18%). Some of the measured barriers count from H₂ dissolved in the oxide, which could move that first error by 0.1 eV (6%) either way. Those are all in Si, SiGe, SiC or SiO₂, and no other material's, passivant's or step's energy was checked. r²SCAN's anharmonic X–H stretches were on average 2.6% from 12 measured ones, some of them on free surfaces. That failed our check, as it did no better between like cases than predicting no change. Against 10 measured levels of dangling bonds at Si and SiC under SiO₂, HSE06 was 0.58 eV off on average (28% of the gap). That failed our check, as it did no better between like cases than predicting no change. On Si its +1/0 levels were on average 0.31 eV too low (28%), and its 0/−1 levels 0.13 eV too high (12%). On SiC those of a C adatom over a second-layer C, which may not be the measured centre, were 2.01 eV too high (62%). Against 46 measured levels of main-group defects in bulk crystals, placed in the middle of such stacks' channels, HSE06 gave a value for 43, and was 0.13 eV off on average (7% of the gap). That missed our marks, but beat predicting no change between like cases. Against 24 measured levels of transition metals placed likewise, HSE06 was 0.18 eV off on average (13% of the gap). That passed our check. Against 9 measured levels in insulators, which are less surely assigned, HSE06 gave a value for 7, and was 0.54 eV off on average (8% of the insulator's calculated gap), mostly too low. That missed our marks, but beat predicting no change between like cases. Against 36 measured valence offsets at insulators, HSE06 was 0.73 eV off on average (36% of their size), mostly too low. That missed our marks, but beat predicting no change between like cases. HSE06's isotropic hyperfine couplings were a median of 22% from 9 measured ones. That missed our marks, but beat predicting no change between like cases. For monoclinic HfO₂(001) on amorphous SiO₂, the HSE06 barrier for holes from monoclinic HfO₂ into amorphous SiO₂, as a mean over its interfaces, is 0.44 eV (43%) under the median of 2 laboratories' measurements."], "members": [{"member": "at a depth of 0.7 Å (O191, which was bonded to two Hf)", "note": "In HSE06 these two charges are never the lowest together. In HSE06's charge +4 the passivant has left the vacancy's neighbours, and bonds only to O138 and O149. That charge's energies and levels are those of the open vacancy with the passivant beside it. In HSE06's charge +3 the passivant has left the vacancy's neighbours, and bonds only to O138 and O149. That charge's energies and levels are those of the open vacancy with the passivant beside it. With the passivant: In r²SCAN charge +4 lies 0.47 eV lower, by its relaxation alone, once the defect has moved to a site nearby, which isn't counted here. With the passivant: In charge +1 the atoms ended in different forms in HSE06 and r²SCAN, so part of their difference is one of structure.", "HSE06": 3.33, "HISS": 3.85, "TASK": 2.9, "r²SCAN": 2.55}, {"member": "at a depth of 1.5 Å (O129, which was bonded to three Hf)", "note": "In HSE06 these two charges are never the lowest together. In HSE06's charge +4 the passivant has left the vacancy's neighbours, and bonds only to O241 and O245. That charge's energies and levels are those of the open vacancy with the passivant beside it. In HSE06's charge +3 the passivant has left the vacancy's neighbours, and bonds only to O241 and O245. That charge's energies and levels are those of the open vacancy with the passivant beside it. With the passivant: In HSE06 these atoms have left their sites in the clean stack, by up to 1.6 Å: in charge +4, Hf47. The energies and levels of such a charge include that rearrangement.", "HSE06": 3.14, "HISS": 3.66, "TASK": 2.98, "r²SCAN": 2.29}, {"member": "at a depth of 2.5 Å (O114, which was bonded to four Hf)", "note": "In HSE06 these two charges are never the lowest together. In HSE06's charge +4 the passivant has left the vacancy's neighbours, and bonds only to O191 and O241. That charge's energies and levels are those of the open vacancy with the passivant beside it. In HSE06's charge +3 the passivant has left the vacancy's neighbours, and bonds only to O191 and O241. That charge's energies and levels are those of the open vacancy with the passivant beside it.", "HSE06": 2.67, "HISS": 3.17, "TASK": 2.53, "r²SCAN": 1.9}, {"member": "at a depth of 5.9 Å (O52, which was bonded to three Hf)", "note": "In HSE06 these two charges are never the lowest together. In HSE06's charge +4 the passivant has left the vacancy's neighbours, and bonds only to O99 and O92. That charge's energies and levels are those of the open vacancy with the passivant beside it. In HSE06's charge +3 the passivant has left the vacancy's neighbours, and bonds only to O92 and O99. That charge's energies and levels are those of the open vacancy with the passivant beside it. With the passivant: In HSE06 the far atoms' potential fits the model of charge −4 poorly, so its correction is less sure.", "HSE06": 3.4, "HISS": 3.95, "TASK": 3.15, "r²SCAN": 2.64}], "agreement": {"margin": 0.05, "HISS against HSE06": {"on_each_member's_sign": {"agree": 4, "disagree": 0}, "on_each_pair's_order": {"agree": 6, "disagree": 0}, "mean_difference": 0.523, "mean_absolute_difference_as_percent_of_the_mean_size": 16.7, "mean_absolute_difference_in_changes_between_members_as_percent_of_their_mean_size": 6.3}, "TASK against HSE06": {"on_each_member's_sign": {"agree": 4, "disagree": 0}, "on_each_pair's_order": {"agree": 5, "disagree": 1}, "mean_difference": -0.245, "mean_absolute_difference_as_percent_of_the_mean_size": 7.8, "mean_absolute_difference_in_changes_between_members_as_percent_of_their_mean_size": 40.3}, "r²SCAN against HSE06": {"on_each_member's_sign": {"agree": 4, "disagree": 0}, "on_each_pair's_order": {"agree": 6, "disagree": 0}, "mean_difference": -0.79, "mean_absolute_difference_as_percent_of_the_mean_size": 25.2, "mean_absolute_difference_in_changes_between_members_as_percent_of_their_mean_size": 11.8}}}, {"quantity": "the level +4/+2 with the passivant, in eV over the valence edge of monoclinic HfO₂", "methods_and_checks": ["Plane-wave PAW DFT, with waves that fade out about a cutoff of 510 eV and end at 561, the one k-point (¼, ¼, ¼) and 0.01 eV of Gaussian smearing. The meta-GGA r²SCAN and the screened hybrid HSE06 each relaxed all the atoms, at a fixed lattice. The learned potential PET-MAD proposed the forms. Each defect is in its lowest held charge, and a group such as OH is whole unless a note says otherwise. A layer's band edges are calculated apart, in the same functional on a k-mesh, and lined up by the potential at its inner atoms. They are the bulk material's, and lack a thin layer's confinement, though a monolayer's are those of the lone sheet. A crystal's have r²SCAN's shift from spin–orbit coupling, which nothing else has, and a glass's lie in the tails of its bands. Against 10 measured activation energies of H₂'s reaction with dangling bonds and of the H's loss, with zero-point terms, HSE06 was 0.35 eV off on average (16% of their size). That missed our marks, but beat predicting no change between like cases. The others' mean misses were: HISS 0.36 eV (17%), r²SCAN 0.39 eV (18%). At the Si and Ge of a channel, its barriers counted from H₂ in the gas were on average 0.33 eV too low (21%), and its energies to free an H atom 0.48 eV too high (18%). Some of the measured barriers count from H₂ dissolved in the oxide, which could move that first error by 0.1 eV (6%) either way. Those are all in Si, SiGe, SiC or SiO₂, and no other material's, passivant's or step's energy was checked. r²SCAN's anharmonic X–H stretches were on average 2.6% from 12 measured ones, some of them on free surfaces. That failed our check, as it did no better between like cases than predicting no change. Against 10 measured levels of dangling bonds at Si and SiC under SiO₂, HSE06 was 0.58 eV off on average (28% of the gap). That failed our check, as it did no better between like cases than predicting no change. On Si its +1/0 levels were on average 0.31 eV too low (28%), and its 0/−1 levels 0.13 eV too high (12%). On SiC those of a C adatom over a second-layer C, which may not be the measured centre, were 2.01 eV too high (62%). Against 46 measured levels of main-group defects in bulk crystals, placed in the middle of such stacks' channels, HSE06 gave a value for 43, and was 0.13 eV off on average (7% of the gap). That missed our marks, but beat predicting no change between like cases. Against 24 measured levels of transition metals placed likewise, HSE06 was 0.18 eV off on average (13% of the gap). That passed our check. Against 9 measured levels in insulators, which are less surely assigned, HSE06 gave a value for 7, and was 0.54 eV off on average (8% of the insulator's calculated gap), mostly too low. That missed our marks, but beat predicting no change between like cases. Against 36 measured valence offsets at insulators, HSE06 was 0.73 eV off on average (36% of their size), mostly too low. That missed our marks, but beat predicting no change between like cases. HSE06's isotropic hyperfine couplings were a median of 22% from 9 measured ones. That missed our marks, but beat predicting no change between like cases. For monoclinic HfO₂(001) on amorphous SiO₂, the HSE06 barrier for holes from monoclinic HfO₂ into amorphous SiO₂, as a mean over its interfaces, is 0.44 eV (43%) under the median of 2 laboratories' measurements."], "members": [{"member": "at a depth of 0.7 Å (O191, which was bonded to two Hf)", "note": "In HSE06's charge +4 the passivant has left the vacancy's neighbours, and bonds only to O138 and O149. That charge's energies and levels are those of the open vacancy with the passivant beside it. In HSE06's charge +3 the passivant has left the vacancy's neighbours, and bonds only to O138 and O149. That charge's energies and levels are those of the open vacancy with the passivant beside it. With the passivant: In r²SCAN charge +4 lies 0.47 eV lower, by its relaxation alone, once the defect has moved to a site nearby, which isn't counted here. With the passivant: In charge +1 the atoms ended in different forms in HSE06 and r²SCAN, so part of their difference is one of structure.", "HSE06": 2.35, "HISS": 2.79, "TASK": 1.95, "r²SCAN": 1.53}, {"member": "at a depth of 1.5 Å (O129, which was bonded to three Hf)", "note": "In HSE06's charge +4 the passivant has left the vacancy's neighbours, and bonds only to O241 and O245. That charge's energies and levels are those of the open vacancy with the passivant beside it. In HSE06's charge +3 the passivant has left the vacancy's neighbours, and bonds only to O241 and O245. That charge's energies and levels are those of the open vacancy with the passivant beside it. With the passivant: In HSE06 these atoms have left their sites in the clean stack, by up to 1.6 Å: in charge +4, Hf47. The energies and levels of such a charge include that rearrangement.", "HSE06": 2.26, "HISS": 2.75, "TASK": 1.84, "r²SCAN": 1.41}, {"member": "at a depth of 2.5 Å (O114, which was bonded to four Hf)", "note": "In HSE06's charge +4 the passivant has left the vacancy's neighbours, and bonds only to O191 and O241. That charge's energies and levels are those of the open vacancy with the passivant beside it. In HSE06's charge +3 the passivant has left the vacancy's neighbours, and bonds only to O191 and O241. That charge's energies and levels are those of the open vacancy with the passivant beside it.", "HSE06": 2.04, "HISS": 2.55, "TASK": 1.57, "r²SCAN": 1.23}, {"member": "at a depth of 5.9 Å (O52, which was bonded to three Hf)", "note": "In HSE06's charge +4 the passivant has left the vacancy's neighbours, and bonds only to O99 and O92. That charge's energies and levels are those of the open vacancy with the passivant beside it. In HSE06's charge +3 the passivant has left the vacancy's neighbours, and bonds only to O92 and O99. That charge's energies and levels are those of the open vacancy with the passivant beside it. With the passivant: In HSE06 the far atoms' potential fits the model of charge −4 poorly, so its correction is less sure.", "HSE06": 1.71, "HISS": 2.2, "TASK": 1.06, "r²SCAN": 0.94}], "agreement": {"margin": 0.05, "HISS against HSE06": {"on_each_member's_sign": {"agree": 4, "disagree": 0}, "on_each_pair's_order": {"agree": 5, "disagree": 0, "too_close_to_tell": 1}, "mean_difference": 0.483, "mean_absolute_difference_as_percent_of_the_mean_size": 23.1, "mean_absolute_difference_in_changes_between_members_as_percent_of_their_mean_size": 9.8}, "TASK against HSE06": {"on_each_member's_sign": {"agree": 4, "disagree": 0}, "on_each_pair's_order": {"agree": 6, "disagree": 0}, "mean_difference": -0.485, "mean_absolute_difference_as_percent_of_the_mean_size": 23.2, "mean_absolute_difference_in_changes_between_members_as_percent_of_their_mean_size": 37.4}, "r²SCAN against HSE06": {"on_each_member's_sign": {"agree": 4, "disagree": 0}, "on_each_pair's_order": {"agree": 6, "disagree": 0}, "mean_difference": -0.812, "mean_absolute_difference_as_percent_of_the_mean_size": 38.9, "mean_absolute_difference_in_changes_between_members_as_percent_of_their_mean_size": 11.7}}}, {"quantity": "the level +3/+2 with the passivant, in eV over the valence edge of monoclinic HfO₂", "methods_and_checks": ["Plane-wave PAW DFT, with waves that fade out about a cutoff of 510 eV and end at 561, the one k-point (¼, ¼, ¼) and 0.01 eV of Gaussian smearing. The meta-GGA r²SCAN and the screened hybrid HSE06 each relaxed all the atoms, at a fixed lattice. The learned potential PET-MAD proposed the forms. Each defect is in its lowest held charge, and a group such as OH is whole unless a note says otherwise. A layer's band edges are calculated apart, in the same functional on a k-mesh, and lined up by the potential at its inner atoms. They are the bulk material's, and lack a thin layer's confinement, though a monolayer's are those of the lone sheet. A crystal's have r²SCAN's shift from spin–orbit coupling, which nothing else has, and a glass's lie in the tails of its bands. Against 10 measured activation energies of H₂'s reaction with dangling bonds and of the H's loss, with zero-point terms, HSE06 was 0.35 eV off on average (16% of their size). That missed our marks, but beat predicting no change between like cases. The others' mean misses were: HISS 0.36 eV (17%), r²SCAN 0.39 eV (18%). At the Si and Ge of a channel, its barriers counted from H₂ in the gas were on average 0.33 eV too low (21%), and its energies to free an H atom 0.48 eV too high (18%). Some of the measured barriers count from H₂ dissolved in the oxide, which could move that first error by 0.1 eV (6%) either way. Those are all in Si, SiGe, SiC or SiO₂, and no other material's, passivant's or step's energy was checked. r²SCAN's anharmonic X–H stretches were on average 2.6% from 12 measured ones, some of them on free surfaces. That failed our check, as it did no better between like cases than predicting no change. Against 10 measured levels of dangling bonds at Si and SiC under SiO₂, HSE06 was 0.58 eV off on average (28% of the gap). That failed our check, as it did no better between like cases than predicting no change. On Si its +1/0 levels were on average 0.31 eV too low (28%), and its 0/−1 levels 0.13 eV too high (12%). On SiC those of a C adatom over a second-layer C, which may not be the measured centre, were 2.01 eV too high (62%). Against 46 measured levels of main-group defects in bulk crystals, placed in the middle of such stacks' channels, HSE06 gave a value for 43, and was 0.13 eV off on average (7% of the gap). That missed our marks, but beat predicting no change between like cases. Against 24 measured levels of transition metals placed likewise, HSE06 was 0.18 eV off on average (13% of the gap). That passed our check. Against 9 measured levels in insulators, which are less surely assigned, HSE06 gave a value for 7, and was 0.54 eV off on average (8% of the insulator's calculated gap), mostly too low. That missed our marks, but beat predicting no change between like cases. Against 36 measured valence offsets at insulators, HSE06 was 0.73 eV off on average (36% of their size), mostly too low. That missed our marks, but beat predicting no change between like cases. HSE06's isotropic hyperfine couplings were a median of 22% from 9 measured ones. That missed our marks, but beat predicting no change between like cases. For monoclinic HfO₂(001) on amorphous SiO₂, the HSE06 barrier for holes from monoclinic HfO₂ into amorphous SiO₂, as a mean over its interfaces, is 0.44 eV (43%) under the median of 2 laboratories' measurements."], "members": [{"member": "at a depth of 0.7 Å (O191, which was bonded to two Hf)", "note": "In HSE06 these two charges are never the lowest together. In HSE06's charge +4 the passivant has left the vacancy's neighbours, and bonds only to O138 and O149. That charge's energies and levels are those of the open vacancy with the passivant beside it. In HSE06's charge +3 the passivant has left the vacancy's neighbours, and bonds only to O138 and O149. That charge's energies and levels are those of the open vacancy with the passivant beside it. With the passivant: In r²SCAN charge +4 lies 0.47 eV lower, by its relaxation alone, once the defect has moved to a site nearby, which isn't counted here. With the passivant: In charge +1 the atoms ended in different forms in HSE06 and r²SCAN, so part of their difference is one of structure.", "HSE06": 1.37, "HISS": 1.74, "TASK": 1.01, "r²SCAN": 0.5}, {"member": "at a depth of 1.5 Å (O129, which was bonded to three Hf)", "note": "In HSE06 these two charges are never the lowest together. In HSE06's charge +4 the passivant has left the vacancy's neighbours, and bonds only to O241 and O245. That charge's energies and levels are those of the open vacancy with the passivant beside it. In HSE06's charge +3 the passivant has left the vacancy's neighbours, and bonds only to O241 and O245. That charge's energies and levels are those of the open vacancy with the passivant beside it. With the passivant: In HSE06 these atoms have left their sites in the clean stack, by up to 1.6 Å: in charge +4, Hf47. The energies and levels of such a charge include that rearrangement.", "HSE06": 1.37, "HISS": 1.85, "TASK": 0.71, "r²SCAN": 0.53}, {"member": "at a depth of 2.5 Å (O114, which was bonded to four Hf)", "note": "In HSE06 these two charges are never the lowest together. In HSE06's charge +4 the passivant has left the vacancy's neighbours, and bonds only to O191 and O241. That charge's energies and levels are those of the open vacancy with the passivant beside it. In HSE06's charge +3 the passivant has left the vacancy's neighbours, and bonds only to O191 and O241. That charge's energies and levels are those of the open vacancy with the passivant beside it.", "HSE06": 1.42, "HISS": 1.93, "TASK": 0.6, "r²SCAN": 0.56}, {"member": "at a depth of 5.9 Å (O52, which was bonded to three Hf)", "note": "In HSE06 these two charges are never the lowest together. In HSE06's charge +4 the passivant has left the vacancy's neighbours, and bonds only to O99 and O92. That charge's energies and levels are those of the open vacancy with the passivant beside it. In HSE06's charge +3 the passivant has left the vacancy's neighbours, and bonds only to O92 and O99. That charge's energies and levels are those of the open vacancy with the passivant beside it. With the passivant: In HSE06 the far atoms' potential fits the model of charge −4 poorly, so its correction is less sure.", "HSE06": 0.02, "HISS": 0.45, "TASK": -1.03, "r²SCAN": -0.77}], "agreement": {"margin": 0.05, "HISS against HSE06": {"on_each_member's_sign": {"agree": 3, "disagree": 0, "too_close_to_tell": 1}, "on_each_pair's_order": {"agree": 3, "disagree": 0, "too_close_to_tell": 3}, "mean_difference": 0.447, "mean_absolute_difference_as_percent_of_the_mean_size": 42.8, "mean_absolute_difference_in_changes_between_members_as_percent_of_their_mean_size": 11.2}, "TASK against HSE06": {"on_each_member's_sign": {"agree": 3, "disagree": 0, "too_close_to_tell": 1}, "on_each_pair's_order": {"agree": 3, "disagree": 0, "too_close_to_tell": 3}, "mean_difference": -0.723, "mean_absolute_difference_as_percent_of_the_mean_size": 69.1, "mean_absolute_difference_in_changes_between_members_as_percent_of_their_mean_size": 53.1}, "r²SCAN against HSE06": {"on_each_member's_sign": {"agree": 3, "disagree": 0, "too_close_to_tell": 1}, "on_each_pair's_order": {"agree": 3, "disagree": 0, "too_close_to_tell": 3}, "mean_difference": -0.84, "mean_absolute_difference_as_percent_of_the_mean_size": 80.4, "mean_absolute_difference_in_changes_between_members_as_percent_of_their_mean_size": 6.2}}}, {"quantity": "the level +2/+1 with the passivant, in eV over the valence edge of monoclinic HfO₂", "methods_and_checks": ["Plane-wave PAW DFT, with waves that fade out about a cutoff of 510 eV and end at 561, the one k-point (¼, ¼, ¼) and 0.01 eV of Gaussian smearing. The meta-GGA r²SCAN and the screened hybrid HSE06 each relaxed all the atoms, at a fixed lattice. The learned potential PET-MAD proposed the forms. Each defect is in its lowest held charge, and a group such as OH is whole unless a note says otherwise. A layer's band edges are calculated apart, in the same functional on a k-mesh, and lined up by the potential at its inner atoms. They are the bulk material's, and lack a thin layer's confinement, though a monolayer's are those of the lone sheet. A crystal's have r²SCAN's shift from spin–orbit coupling, which nothing else has, and a glass's lie in the tails of its bands. Against 10 measured activation energies of H₂'s reaction with dangling bonds and of the H's loss, with zero-point terms, HSE06 was 0.35 eV off on average (16% of their size). That missed our marks, but beat predicting no change between like cases. The others' mean misses were: HISS 0.36 eV (17%), r²SCAN 0.39 eV (18%). At the Si and Ge of a channel, its barriers counted from H₂ in the gas were on average 0.33 eV too low (21%), and its energies to free an H atom 0.48 eV too high (18%). Some of the measured barriers count from H₂ dissolved in the oxide, which could move that first error by 0.1 eV (6%) either way. Those are all in Si, SiGe, SiC or SiO₂, and no other material's, passivant's or step's energy was checked. r²SCAN's anharmonic X–H stretches were on average 2.6% from 12 measured ones, some of them on free surfaces. That failed our check, as it did no better between like cases than predicting no change. Against 10 measured levels of dangling bonds at Si and SiC under SiO₂, HSE06 was 0.58 eV off on average (28% of the gap). That failed our check, as it did no better between like cases than predicting no change. On Si its +1/0 levels were on average 0.31 eV too low (28%), and its 0/−1 levels 0.13 eV too high (12%). On SiC those of a C adatom over a second-layer C, which may not be the measured centre, were 2.01 eV too high (62%). Against 46 measured levels of main-group defects in bulk crystals, placed in the middle of such stacks' channels, HSE06 gave a value for 43, and was 0.13 eV off on average (7% of the gap). That missed our marks, but beat predicting no change between like cases. Against 24 measured levels of transition metals placed likewise, HSE06 was 0.18 eV off on average (13% of the gap). That passed our check. Against 9 measured levels in insulators, which are less surely assigned, HSE06 gave a value for 7, and was 0.54 eV off on average (8% of the insulator's calculated gap), mostly too low. That missed our marks, but beat predicting no change between like cases. Against 36 measured valence offsets at insulators, HSE06 was 0.73 eV off on average (36% of their size), mostly too low. That missed our marks, but beat predicting no change between like cases. HSE06's isotropic hyperfine couplings were a median of 22% from 9 measured ones. That missed our marks, but beat predicting no change between like cases. For monoclinic HfO₂(001) on amorphous SiO₂, the HSE06 barrier for holes from monoclinic HfO₂ into amorphous SiO₂, as a mean over its interfaces, is 0.44 eV (43%) under the median of 2 laboratories' measurements."], "members": [{"member": "at a depth of 0.7 Å (O191, which was bonded to two Hf)", "note": "In HSE06 these two charges are never the lowest together. In HSE06's charge +4 the passivant has left the vacancy's neighbours, and bonds only to O138 and O149. That charge's energies and levels are those of the open vacancy with the passivant beside it. In HSE06's charge +3 the passivant has left the vacancy's neighbours, and bonds only to O138 and O149. That charge's energies and levels are those of the open vacancy with the passivant beside it. With the passivant: In r²SCAN charge +4 lies 0.47 eV lower, by its relaxation alone, once the defect has moved to a site nearby, which isn't counted here. With the passivant: In charge +1 the atoms ended in different forms in HSE06 and r²SCAN, so part of their difference is one of structure.", "HSE06": 4.98, "HISS": 5.75, "TASK": 4.55, "r²SCAN": 4.05}, {"member": "at a depth of 1.5 Å (O129, which was bonded to three Hf)", "note": "In HSE06 these two charges are never the lowest together. In HSE06's charge +4 the passivant has left the vacancy's neighbours, and bonds only to O241 and O245. That charge's energies and levels are those of the open vacancy with the passivant beside it. In HSE06's charge +3 the passivant has left the vacancy's neighbours, and bonds only to O241 and O245. That charge's energies and levels are those of the open vacancy with the passivant beside it. With the passivant: In HSE06 these atoms have left their sites in the clean stack, by up to 1.6 Å: in charge +4, Hf47. The energies and levels of such a charge include that rearrangement.", "HSE06": 4.68, "HISS": 5.29, "TASK": 4.41, "r²SCAN": 3.89}, {"member": "at a depth of 2.5 Å (O114, which was bonded to four Hf)", "note": "In HSE06 these two charges are never the lowest together. In HSE06's charge +4 the passivant has left the vacancy's neighbours, and bonds only to O191 and O241. That charge's energies and levels are those of the open vacancy with the passivant beside it. In HSE06's charge +3 the passivant has left the vacancy's neighbours, and bonds only to O191 and O241. That charge's energies and levels are those of the open vacancy with the passivant beside it.", "HSE06": 4.43, "HISS": 5.1, "TASK": 4.2, "r²SCAN": 3.63}, {"member": "at a depth of 5.9 Å (O52, which was bonded to three Hf)", "note": "In HSE06 these two charges are never the lowest together. In HSE06's charge +4 the passivant has left the vacancy's neighbours, and bonds only to O99 and O92. That charge's energies and levels are those of the open vacancy with the passivant beside it. In HSE06's charge +3 the passivant has left the vacancy's neighbours, and bonds only to O92 and O99. That charge's energies and levels are those of the open vacancy with the passivant beside it. With the passivant: In HSE06 the far atoms' potential fits the model of charge −4 poorly, so its correction is less sure.", "HSE06": 5.14, "HISS": 5.87, "TASK": 4.91, "r²SCAN": 4.31}], "agreement": {"margin": 0.05, "HISS against HSE06": {"on_each_member's_sign": {"agree": 4, "disagree": 0}, "on_each_pair's_order": {"agree": 6, "disagree": 0}, "mean_difference": 0.695, "mean_absolute_difference_as_percent_of_the_mean_size": 14.5, "mean_absolute_difference_in_changes_between_members_as_percent_of_their_mean_size": 22.2}, "TASK against HSE06": {"on_each_member's_sign": {"agree": 4, "disagree": 0}, "on_each_pair's_order": {"agree": 6, "disagree": 0}, "mean_difference": -0.29, "mean_absolute_difference_as_percent_of_the_mean_size": 6.0, "mean_absolute_difference_in_changes_between_members_as_percent_of_their_mean_size": 26.3}, "r²SCAN against HSE06": {"on_each_member's_sign": {"agree": 4, "disagree": 0}, "on_each_pair's_order": {"agree": 6, "disagree": 0}, "mean_difference": -0.838, "mean_absolute_difference_as_percent_of_the_mean_size": 17.4, "mean_absolute_difference_in_changes_between_members_as_percent_of_their_mean_size": 18.5}}}, {"quantity": "the level +2/0 with the passivant, in eV over the valence edge of monoclinic HfO₂", "methods_and_checks": ["Plane-wave PAW DFT, with waves that fade out about a cutoff of 510 eV and end at 561, the one k-point (¼, ¼, ¼) and 0.01 eV of Gaussian smearing. The meta-GGA r²SCAN and the screened hybrid HSE06 each relaxed all the atoms, at a fixed lattice. The learned potential PET-MAD proposed the forms. Each defect is in its lowest held charge, and a group such as OH is whole unless a note says otherwise. A layer's band edges are calculated apart, in the same functional on a k-mesh, and lined up by the potential at its inner atoms. They are the bulk material's, and lack a thin layer's confinement, though a monolayer's are those of the lone sheet. A crystal's have r²SCAN's shift from spin–orbit coupling, which nothing else has, and a glass's lie in the tails of its bands. Against 10 measured activation energies of H₂'s reaction with dangling bonds and of the H's loss, with zero-point terms, HSE06 was 0.35 eV off on average (16% of their size). That missed our marks, but beat predicting no change between like cases. The others' mean misses were: HISS 0.36 eV (17%), r²SCAN 0.39 eV (18%). At the Si and Ge of a channel, its barriers counted from H₂ in the gas were on average 0.33 eV too low (21%), and its energies to free an H atom 0.48 eV too high (18%). Some of the measured barriers count from H₂ dissolved in the oxide, which could move that first error by 0.1 eV (6%) either way. Those are all in Si, SiGe, SiC or SiO₂, and no other material's, passivant's or step's energy was checked. r²SCAN's anharmonic X–H stretches were on average 2.6% from 12 measured ones, some of them on free surfaces. That failed our check, as it did no better between like cases than predicting no change. Against 10 measured levels of dangling bonds at Si and SiC under SiO₂, HSE06 was 0.58 eV off on average (28% of the gap). That failed our check, as it did no better between like cases than predicting no change. On Si its +1/0 levels were on average 0.31 eV too low (28%), and its 0/−1 levels 0.13 eV too high (12%). On SiC those of a C adatom over a second-layer C, which may not be the measured centre, were 2.01 eV too high (62%). Against 46 measured levels of main-group defects in bulk crystals, placed in the middle of such stacks' channels, HSE06 gave a value for 43, and was 0.13 eV off on average (7% of the gap). That missed our marks, but beat predicting no change between like cases. Against 24 measured levels of transition metals placed likewise, HSE06 was 0.18 eV off on average (13% of the gap). That passed our check. Against 9 measured levels in insulators, which are less surely assigned, HSE06 gave a value for 7, and was 0.54 eV off on average (8% of the insulator's calculated gap), mostly too low. That missed our marks, but beat predicting no change between like cases. Against 36 measured valence offsets at insulators, HSE06 was 0.73 eV off on average (36% of their size), mostly too low. That missed our marks, but beat predicting no change between like cases. HSE06's isotropic hyperfine couplings were a median of 22% from 9 measured ones. That missed our marks, but beat predicting no change between like cases. For monoclinic HfO₂(001) on amorphous SiO₂, the HSE06 barrier for holes from monoclinic HfO₂ into amorphous SiO₂, as a mean over its interfaces, is 0.44 eV (43%) under the median of 2 laboratories' measurements."], "members": [{"member": "at a depth of 0.7 Å (O191, which was bonded to two Hf)", "note": "In HSE06's charge +4 the passivant has left the vacancy's neighbours, and bonds only to O138 and O149. That charge's energies and levels are those of the open vacancy with the passivant beside it. In HSE06's charge +3 the passivant has left the vacancy's neighbours, and bonds only to O138 and O149. That charge's energies and levels are those of the open vacancy with the passivant beside it. With the passivant: In r²SCAN charge +4 lies 0.47 eV lower, by its relaxation alone, once the defect has moved to a site nearby, which isn't counted here. With the passivant: In charge +1 the atoms ended in different forms in HSE06 and r²SCAN, so part of their difference is one of structure.", "HSE06": 3.73, "HISS": 4.4, "TASK": 3.14, "r²SCAN": 2.87}, {"member": "at a depth of 1.5 Å (O129, which was bonded to three Hf)", "note": "In HSE06's charge +4 the passivant has left the vacancy's neighbours, and bonds only to O241 and O245. That charge's energies and levels are those of the open vacancy with the passivant beside it. In HSE06's charge +3 the passivant has left the vacancy's neighbours, and bonds only to O241 and O245. That charge's energies and levels are those of the open vacancy with the passivant beside it. With the passivant: In HSE06 these atoms have left their sites in the clean stack, by up to 1.6 Å: in charge +4, Hf47. The energies and levels of such a charge include that rearrangement.", "HSE06": 3.76, "HISS": 4.39, "TASK": 3.25, "r²SCAN": 2.93}, {"member": "at a depth of 2.5 Å (O114, which was bonded to four Hf)", "note": "In HSE06's charge +4 the passivant has left the vacancy's neighbours, and bonds only to O191 and O241. That charge's energies and levels are those of the open vacancy with the passivant beside it. In HSE06's charge +3 the passivant has left the vacancy's neighbours, and bonds only to O191 and O241. That charge's energies and levels are those of the open vacancy with the passivant beside it.", "HSE06": 3.65, "HISS": 4.28, "TASK": 3.16, "r²SCAN": 2.83}, {"member": "at a depth of 5.9 Å (O52, which was bonded to three Hf)", "note": "In HSE06's charge +4 the passivant has left the vacancy's neighbours, and bonds only to O99 and O92. That charge's energies and levels are those of the open vacancy with the passivant beside it. In HSE06's charge +3 the passivant has left the vacancy's neighbours, and bonds only to O92 and O99. That charge's energies and levels are those of the open vacancy with the passivant beside it. With the passivant: In HSE06 the far atoms' potential fits the model of charge −4 poorly, so its correction is less sure.", "HSE06": 4.12, "HISS": 4.78, "TASK": 3.58, "r²SCAN": 3.3}], "agreement": {"margin": 0.05, "HISS against HSE06": {"on_each_member's_sign": {"agree": 4, "disagree": 0}, "on_each_pair's_order": {"agree": 5, "disagree": 0, "too_close_to_tell": 1}, "mean_difference": 0.648, "mean_absolute_difference_as_percent_of_the_mean_size": 17.0, "mean_absolute_difference_in_changes_between_members_as_percent_of_their_mean_size": 10.4}, "TASK against HSE06": {"on_each_member's_sign": {"agree": 4, "disagree": 0}, "on_each_pair's_order": {"agree": 4, "disagree": 0, "too_close_to_tell": 2}, "mean_difference": -0.532, "mean_absolute_difference_as_percent_of_the_mean_size": 14.0, "mean_absolute_difference_in_changes_between_members_as_percent_of_their_mean_size": 22.9}, "r²SCAN against HSE06": {"on_each_member's_sign": {"agree": 4, "disagree": 0}, "on_each_pair's_order": {"agree": 4, "disagree": 0, "too_close_to_tell": 2}, "mean_difference": -0.832, "mean_absolute_difference_as_percent_of_the_mean_size": 21.8, "mean_absolute_difference_in_changes_between_members_as_percent_of_their_mean_size": 9.0}}}, {"quantity": "the level +1/0 with the passivant, in eV over the valence edge of monoclinic HfO₂", "methods_and_checks": ["Plane-wave PAW DFT, with waves that fade out about a cutoff of 510 eV and end at 561, the one k-point (¼, ¼, ¼) and 0.01 eV of Gaussian smearing. The meta-GGA r²SCAN and the screened hybrid HSE06 each relaxed all the atoms, at a fixed lattice. The learned potential PET-MAD proposed the forms. Each defect is in its lowest held charge, and a group such as OH is whole unless a note says otherwise. A layer's band edges are calculated apart, in the same functional on a k-mesh, and lined up by the potential at its inner atoms. They are the bulk material's, and lack a thin layer's confinement, though a monolayer's are those of the lone sheet. A crystal's have r²SCAN's shift from spin–orbit coupling, which nothing else has, and a glass's lie in the tails of its bands. Against 10 measured activation energies of H₂'s reaction with dangling bonds and of the H's loss, with zero-point terms, HSE06 was 0.35 eV off on average (16% of their size). That missed our marks, but beat predicting no change between like cases. The others' mean misses were: HISS 0.36 eV (17%), r²SCAN 0.39 eV (18%). At the Si and Ge of a channel, its barriers counted from H₂ in the gas were on average 0.33 eV too low (21%), and its energies to free an H atom 0.48 eV too high (18%). Some of the measured barriers count from H₂ dissolved in the oxide, which could move that first error by 0.1 eV (6%) either way. Those are all in Si, SiGe, SiC or SiO₂, and no other material's, passivant's or step's energy was checked. r²SCAN's anharmonic X–H stretches were on average 2.6% from 12 measured ones, some of them on free surfaces. That failed our check, as it did no better between like cases than predicting no change. Against 10 measured levels of dangling bonds at Si and SiC under SiO₂, HSE06 was 0.58 eV off on average (28% of the gap). That failed our check, as it did no better between like cases than predicting no change. On Si its +1/0 levels were on average 0.31 eV too low (28%), and its 0/−1 levels 0.13 eV too high (12%). On SiC those of a C adatom over a second-layer C, which may not be the measured centre, were 2.01 eV too high (62%). Against 46 measured levels of main-group defects in bulk crystals, placed in the middle of such stacks' channels, HSE06 gave a value for 43, and was 0.13 eV off on average (7% of the gap). That missed our marks, but beat predicting no change between like cases. Against 24 measured levels of transition metals placed likewise, HSE06 was 0.18 eV off on average (13% of the gap). That passed our check. Against 9 measured levels in insulators, which are less surely assigned, HSE06 gave a value for 7, and was 0.54 eV off on average (8% of the insulator's calculated gap), mostly too low. That missed our marks, but beat predicting no change between like cases. Against 36 measured valence offsets at insulators, HSE06 was 0.73 eV off on average (36% of their size), mostly too low. That missed our marks, but beat predicting no change between like cases. HSE06's isotropic hyperfine couplings were a median of 22% from 9 measured ones. That missed our marks, but beat predicting no change between like cases. For monoclinic HfO₂(001) on amorphous SiO₂, the HSE06 barrier for holes from monoclinic HfO₂ into amorphous SiO₂, as a mean over its interfaces, is 0.44 eV (43%) under the median of 2 laboratories' measurements."], "members": [{"member": "at a depth of 0.7 Å (O191, which was bonded to two Hf)", "note": "In HSE06 these two charges are never the lowest together. In HSE06's charge +4 the passivant has left the vacancy's neighbours, and bonds only to O138 and O149. That charge's energies and levels are those of the open vacancy with the passivant beside it. In HSE06's charge +3 the passivant has left the vacancy's neighbours, and bonds only to O138 and O149. That charge's energies and levels are those of the open vacancy with the passivant beside it. With the passivant: In r²SCAN charge +4 lies 0.47 eV lower, by its relaxation alone, once the defect has moved to a site nearby, which isn't counted here. With the passivant: In charge +1 the atoms ended in different forms in HSE06 and r²SCAN, so part of their difference is one of structure.", "HSE06": 2.48, "HISS": 3.05, "TASK": 1.72, "r²SCAN": 1.68}, {"member": "at a depth of 1.5 Å (O129, which was bonded to three Hf)", "note": "In HSE06 these two charges are never the lowest together. In HSE06's charge +4 the passivant has left the vacancy's neighbours, and bonds only to O241 and O245. That charge's energies and levels are those of the open vacancy with the passivant beside it. In HSE06's charge +3 the passivant has left the vacancy's neighbours, and bonds only to O241 and O245. That charge's energies and levels are those of the open vacancy with the passivant beside it. With the passivant: In HSE06 these atoms have left their sites in the clean stack, by up to 1.6 Å: in charge +4, Hf47. The energies and levels of such a charge include that rearrangement.", "HSE06": 2.84, "HISS": 3.48, "TASK": 2.09, "r²SCAN": 1.97}, {"member": "at a depth of 2.5 Å (O114, which was bonded to four Hf)", "note": "In HSE06 these two charges are never the lowest together. In HSE06's charge +4 the passivant has left the vacancy's neighbours, and bonds only to O191 and O241. That charge's energies and levels are those of the open vacancy with the passivant beside it. In HSE06's charge +3 the passivant has left the vacancy's neighbours, and bonds only to O191 and O241. That charge's energies and levels are those of the open vacancy with the passivant beside it.", "HSE06": 2.87, "HISS": 3.47, "TASK": 2.13, "r²SCAN": 2.03}, {"member": "at a depth of 5.9 Å (O52, which was bonded to three Hf)", "note": "In HSE06 these two charges are never the lowest together. In HSE06's charge +4 the passivant has left the vacancy's neighbours, and bonds only to O99 and O92. That charge's energies and levels are those of the open vacancy with the passivant beside it. In HSE06's charge +3 the passivant has left the vacancy's neighbours, and bonds only to O92 and O99. That charge's energies and levels are those of the open vacancy with the passivant beside it. With the passivant: In HSE06 the far atoms' potential fits the model of charge −4 poorly, so its correction is less sure.", "HSE06": 3.09, "HISS": 3.69, "TASK": 2.25, "r²SCAN": 2.28}], "agreement": {"margin": 0.05, "HISS against HSE06": {"on_each_member's_sign": {"agree": 4, "disagree": 0}, "on_each_pair's_order": {"agree": 5, "disagree": 0, "too_close_to_tell": 1}, "mean_difference": 0.603, "mean_absolute_difference_as_percent_of_the_mean_size": 21.4, "mean_absolute_difference_in_changes_between_members_as_percent_of_their_mean_size": 11.3}, "TASK against HSE06": {"on_each_member's_sign": {"agree": 4, "disagree": 0}, "on_each_pair's_order": {"agree": 5, "disagree": 0, "too_close_to_tell": 1}, "mean_difference": -0.772, "mean_absolute_difference_as_percent_of_the_mean_size": 27.4, "mean_absolute_difference_in_changes_between_members_as_percent_of_their_mean_size": 16.7}, "r²SCAN against HSE06": {"on_each_member's_sign": {"agree": 4, "disagree": 0}, "on_each_pair's_order": {"agree": 5, "disagree": 0, "too_close_to_tell": 1}, "mean_difference": -0.83, "mean_absolute_difference_as_percent_of_the_mean_size": 29.4, "mean_absolute_difference_in_changes_between_members_as_percent_of_their_mean_size": 12.9}}}, {"quantity": "the level 0/−1 with the passivant, in eV over the valence edge of monoclinic HfO₂", "methods_and_checks": ["Plane-wave PAW DFT, with waves that fade out about a cutoff of 510 eV and end at 561, the one k-point (¼, ¼, ¼) and 0.01 eV of Gaussian smearing. The meta-GGA r²SCAN and the screened hybrid HSE06 each relaxed all the atoms, at a fixed lattice. The learned potential PET-MAD proposed the forms. Each defect is in its lowest held charge, and a group such as OH is whole unless a note says otherwise. A layer's band edges are calculated apart, in the same functional on a k-mesh, and lined up by the potential at its inner atoms. They are the bulk material's, and lack a thin layer's confinement, though a monolayer's are those of the lone sheet. A crystal's have r²SCAN's shift from spin–orbit coupling, which nothing else has, and a glass's lie in the tails of its bands. Against 10 measured activation energies of H₂'s reaction with dangling bonds and of the H's loss, with zero-point terms, HSE06 was 0.35 eV off on average (16% of their size). That missed our marks, but beat predicting no change between like cases. The others' mean misses were: HISS 0.36 eV (17%), r²SCAN 0.39 eV (18%). At the Si and Ge of a channel, its barriers counted from H₂ in the gas were on average 0.33 eV too low (21%), and its energies to free an H atom 0.48 eV too high (18%). Some of the measured barriers count from H₂ dissolved in the oxide, which could move that first error by 0.1 eV (6%) either way. Those are all in Si, SiGe, SiC or SiO₂, and no other material's, passivant's or step's energy was checked. r²SCAN's anharmonic X–H stretches were on average 2.6% from 12 measured ones, some of them on free surfaces. That failed our check, as it did no better between like cases than predicting no change. Against 10 measured levels of dangling bonds at Si and SiC under SiO₂, HSE06 was 0.58 eV off on average (28% of the gap). That failed our check, as it did no better between like cases than predicting no change. On Si its +1/0 levels were on average 0.31 eV too low (28%), and its 0/−1 levels 0.13 eV too high (12%). On SiC those of a C adatom over a second-layer C, which may not be the measured centre, were 2.01 eV too high (62%). Against 46 measured levels of main-group defects in bulk crystals, placed in the middle of such stacks' channels, HSE06 gave a value for 43, and was 0.13 eV off on average (7% of the gap). That missed our marks, but beat predicting no change between like cases. Against 24 measured levels of transition metals placed likewise, HSE06 was 0.18 eV off on average (13% of the gap). That passed our check. Against 9 measured levels in insulators, which are less surely assigned, HSE06 gave a value for 7, and was 0.54 eV off on average (8% of the insulator's calculated gap), mostly too low. That missed our marks, but beat predicting no change between like cases. Against 36 measured valence offsets at insulators, HSE06 was 0.73 eV off on average (36% of their size), mostly too low. That missed our marks, but beat predicting no change between like cases. HSE06's isotropic hyperfine couplings were a median of 22% from 9 measured ones. That missed our marks, but beat predicting no change between like cases. For monoclinic HfO₂(001) on amorphous SiO₂, the HSE06 barrier for holes from monoclinic HfO₂ into amorphous SiO₂, as a mean over its interfaces, is 0.44 eV (43%) under the median of 2 laboratories' measurements."], "members": [{"member": "at a depth of 0.7 Å (O191, which was bonded to two Hf)", "note": "In HSE06's charge +4 the passivant has left the vacancy's neighbours, and bonds only to O138 and O149. That charge's energies and levels are those of the open vacancy with the passivant beside it. In HSE06's charge +3 the passivant has left the vacancy's neighbours, and bonds only to O138 and O149. That charge's energies and levels are those of the open vacancy with the passivant beside it. With the passivant: In r²SCAN charge +4 lies 0.47 eV lower, by its relaxation alone, once the defect has moved to a site nearby, which isn't counted here. With the passivant: In charge +1 the atoms ended in different forms in HSE06 and r²SCAN, so part of their difference is one of structure.", "HSE06": 5.51, "HISS": 6.28, "TASK": 4.78, "r²SCAN": 4.74}, {"member": "at a depth of 1.5 Å (O129, which was bonded to three Hf)", "note": "In HSE06's charge +4 the passivant has left the vacancy's neighbours, and bonds only to O241 and O245. That charge's energies and levels are those of the open vacancy with the passivant beside it. In HSE06's charge +3 the passivant has left the vacancy's neighbours, and bonds only to O241 and O245. That charge's energies and levels are those of the open vacancy with the passivant beside it. With the passivant: In HSE06 these atoms have left their sites in the clean stack, by up to 1.6 Å: in charge +4, Hf47. The energies and levels of such a charge include that rearrangement.", "HSE06": 5.14, "HISS": 5.85, "TASK": 4.8, "r²SCAN": 4.34}, {"member": "at a depth of 2.5 Å (O114, which was bonded to four Hf)", "note": "In HSE06 these two charges are never the lowest together. In HSE06's charge +4 the passivant has left the vacancy's neighbours, and bonds only to O191 and O241. That charge's energies and levels are those of the open vacancy with the passivant beside it. In HSE06's charge +3 the passivant has left the vacancy's neighbours, and bonds only to O191 and O241. That charge's energies and levels are those of the open vacancy with the passivant beside it.", "HSE06": 5.28, "HISS": 6.0, "TASK": 5.05, "r²SCAN": 4.45}, {"member": "at a depth of 5.9 Å (O52, which was bonded to three Hf)", "note": "In HSE06 these two charges are never the lowest together. In HSE06's charge +4 the passivant has left the vacancy's neighbours, and bonds only to O99 and O92. That charge's energies and levels are those of the open vacancy with the passivant beside it. In HSE06's charge +3 the passivant has left the vacancy's neighbours, and bonds only to O92 and O99. That charge's energies and levels are those of the open vacancy with the passivant beside it. With the passivant: In HSE06 the far atoms' potential fits the model of charge −4 poorly, so its correction is less sure.", "HSE06": 5.41, "HISS": 6.16, "TASK": 5.19, "r²SCAN": 4.57}], "agreement": {"margin": 0.05, "HISS against HSE06": {"on_each_member's_sign": {"agree": 4, "disagree": 0}, "on_each_pair's_order": {"agree": 6, "disagree": 0}, "mean_difference": 0.738, "mean_absolute_difference_as_percent_of_the_mean_size": 13.8, "mean_absolute_difference_in_changes_between_members_as_percent_of_their_mean_size": 16.9}, "TASK against HSE06": {"on_each_member's_sign": {"agree": 4, "disagree": 0}, "on_each_pair's_order": {"agree": 3, "disagree": 2, "too_close_to_tell": 1}, "mean_difference": -0.38, "mean_absolute_difference_as_percent_of_the_mean_size": 7.1, "mean_absolute_difference_in_changes_between_members_as_percent_of_their_mean_size": 132.3}, "r²SCAN against HSE06": {"on_each_member's_sign": {"agree": 4, "disagree": 0}, "on_each_pair's_order": {"agree": 6, "disagree": 0}, "mean_difference": -0.81, "mean_absolute_difference_as_percent_of_the_mean_size": 15.2, "mean_absolute_difference_in_changes_between_members_as_percent_of_their_mean_size": 19.4}}}, {"quantity": "the level −1/−2 with the passivant, in eV over the valence edge of monoclinic HfO₂", "methods_and_checks": ["Plane-wave PAW DFT, with waves that fade out about a cutoff of 510 eV and end at 561, the one k-point (¼, ¼, ¼) and 0.01 eV of Gaussian smearing. The meta-GGA r²SCAN and the screened hybrid HSE06 each relaxed all the atoms, at a fixed lattice. The learned potential PET-MAD proposed the forms. Each defect is in its lowest held charge, and a group such as OH is whole unless a note says otherwise. A layer's band edges are calculated apart, in the same functional on a k-mesh, and lined up by the potential at its inner atoms. They are the bulk material's, and lack a thin layer's confinement, though a monolayer's are those of the lone sheet. A crystal's have r²SCAN's shift from spin–orbit coupling, which nothing else has, and a glass's lie in the tails of its bands. Against 10 measured activation energies of H₂'s reaction with dangling bonds and of the H's loss, with zero-point terms, HSE06 was 0.35 eV off on average (16% of their size). That missed our marks, but beat predicting no change between like cases. The others' mean misses were: HISS 0.36 eV (17%), r²SCAN 0.39 eV (18%). At the Si and Ge of a channel, its barriers counted from H₂ in the gas were on average 0.33 eV too low (21%), and its energies to free an H atom 0.48 eV too high (18%). Some of the measured barriers count from H₂ dissolved in the oxide, which could move that first error by 0.1 eV (6%) either way. Those are all in Si, SiGe, SiC or SiO₂, and no other material's, passivant's or step's energy was checked. r²SCAN's anharmonic X–H stretches were on average 2.6% from 12 measured ones, some of them on free surfaces. That failed our check, as it did no better between like cases than predicting no change. Against 10 measured levels of dangling bonds at Si and SiC under SiO₂, HSE06 was 0.58 eV off on average (28% of the gap). That failed our check, as it did no better between like cases than predicting no change. On Si its +1/0 levels were on average 0.31 eV too low (28%), and its 0/−1 levels 0.13 eV too high (12%). On SiC those of a C adatom over a second-layer C, which may not be the measured centre, were 2.01 eV too high (62%). Against 46 measured levels of main-group defects in bulk crystals, placed in the middle of such stacks' channels, HSE06 gave a value for 43, and was 0.13 eV off on average (7% of the gap). That missed our marks, but beat predicting no change between like cases. Against 24 measured levels of transition metals placed likewise, HSE06 was 0.18 eV off on average (13% of the gap). That passed our check. Against 9 measured levels in insulators, which are less surely assigned, HSE06 gave a value for 7, and was 0.54 eV off on average (8% of the insulator's calculated gap), mostly too low. That missed our marks, but beat predicting no change between like cases. Against 36 measured valence offsets at insulators, HSE06 was 0.73 eV off on average (36% of their size), mostly too low. That missed our marks, but beat predicting no change between like cases. HSE06's isotropic hyperfine couplings were a median of 22% from 9 measured ones. That missed our marks, but beat predicting no change between like cases. For monoclinic HfO₂(001) on amorphous SiO₂, the HSE06 barrier for holes from monoclinic HfO₂ into amorphous SiO₂, as a mean over its interfaces, is 0.44 eV (43%) under the median of 2 laboratories' measurements."], "members": [{"member": "at a depth of 0.7 Å (O191, which was bonded to two Hf)", "note": "In HSE06's charge +4 the passivant has left the vacancy's neighbours, and bonds only to O138 and O149. That charge's energies and levels are those of the open vacancy with the passivant beside it. In HSE06's charge +3 the passivant has left the vacancy's neighbours, and bonds only to O138 and O149. That charge's energies and levels are those of the open vacancy with the passivant beside it. With the passivant: In r²SCAN charge +4 lies 0.47 eV lower, by its relaxation alone, once the defect has moved to a site nearby, which isn't counted here. With the passivant: In charge +1 the atoms ended in different forms in HSE06 and r²SCAN, so part of their difference is one of structure.", "HSE06": 5.54, "HISS": 6.31, "TASK": 5.16, "r²SCAN": 4.78}, {"member": "at a depth of 1.5 Å (O129, which was bonded to three Hf)", "note": "In HSE06's charge +4 the passivant has left the vacancy's neighbours, and bonds only to O241 and O245. That charge's energies and levels are those of the open vacancy with the passivant beside it. In HSE06's charge +3 the passivant has left the vacancy's neighbours, and bonds only to O241 and O245. That charge's energies and levels are those of the open vacancy with the passivant beside it. With the passivant: In HSE06 these atoms have left their sites in the clean stack, by up to 1.6 Å: in charge +4, Hf47. The energies and levels of such a charge include that rearrangement.", "HSE06": 5.5, "HISS": 6.32, "TASK": 5.2, "r²SCAN": 4.67}, {"member": "at a depth of 2.5 Å (O114, which was bonded to four Hf)", "note": "In HSE06 these two charges are never the lowest together. In HSE06's charge +4 the passivant has left the vacancy's neighbours, and bonds only to O191 and O241. That charge's energies and levels are those of the open vacancy with the passivant beside it. In HSE06's charge +3 the passivant has left the vacancy's neighbours, and bonds only to O191 and O241. That charge's energies and levels are those of the open vacancy with the passivant beside it.", "HSE06": 5.11, "HISS": 5.85, "TASK": 4.83, "r²SCAN": 4.39}, {"member": "at a depth of 5.9 Å (O52, which was bonded to three Hf)", "note": "In HSE06 these two charges are never the lowest together. In HSE06's charge +4 the passivant has left the vacancy's neighbours, and bonds only to O99 and O92. That charge's energies and levels are those of the open vacancy with the passivant beside it. In HSE06's charge +3 the passivant has left the vacancy's neighbours, and bonds only to O92 and O99. That charge's energies and levels are those of the open vacancy with the passivant beside it. With the passivant: In HSE06 the far atoms' potential fits the model of charge −4 poorly, so its correction is less sure.", "HSE06": 5.14, "HISS": 5.85, "TASK": 4.74, "r²SCAN": 4.43}], "agreement": {"margin": 0.05, "HISS against HSE06": {"on_each_member's_sign": {"agree": 4, "disagree": 0}, "on_each_pair's_order": {"agree": 4, "disagree": 0, "too_close_to_tell": 2}, "mean_difference": 0.76, "mean_absolute_difference_as_percent_of_the_mean_size": 14.3, "mean_absolute_difference_in_changes_between_members_as_percent_of_their_mean_size": 21.8}, "TASK against HSE06": {"on_each_member's_sign": {"agree": 4, "disagree": 0}, "on_each_pair's_order": {"agree": 4, "disagree": 0, "too_close_to_tell": 2}, "mean_difference": -0.34, "mean_absolute_difference_as_percent_of_the_mean_size": 6.4, "mean_absolute_difference_in_changes_between_members_as_percent_of_their_mean_size": 26.7}, "r²SCAN against HSE06": {"on_each_member's_sign": {"agree": 4, "disagree": 0}, "on_each_pair's_order": {"agree": 4, "disagree": 0, "too_close_to_tell": 2}, "mean_difference": -0.755, "mean_absolute_difference_as_percent_of_the_mean_size": 14.2, "mean_absolute_difference_in_changes_between_members_as_percent_of_their_mean_size": 24.2}}}, {"quantity": "the level 0/−2 with the passivant, in eV over the valence edge of monoclinic HfO₂", "methods_and_checks": ["Plane-wave PAW DFT, with waves that fade out about a cutoff of 510 eV and end at 561, the one k-point (¼, ¼, ¼) and 0.01 eV of Gaussian smearing. The meta-GGA r²SCAN and the screened hybrid HSE06 each relaxed all the atoms, at a fixed lattice. The learned potential PET-MAD proposed the forms. Each defect is in its lowest held charge, and a group such as OH is whole unless a note says otherwise. A layer's band edges are calculated apart, in the same functional on a k-mesh, and lined up by the potential at its inner atoms. They are the bulk material's, and lack a thin layer's confinement, though a monolayer's are those of the lone sheet. A crystal's have r²SCAN's shift from spin–orbit coupling, which nothing else has, and a glass's lie in the tails of its bands. Against 10 measured activation energies of H₂'s reaction with dangling bonds and of the H's loss, with zero-point terms, HSE06 was 0.35 eV off on average (16% of their size). That missed our marks, but beat predicting no change between like cases. The others' mean misses were: HISS 0.36 eV (17%), r²SCAN 0.39 eV (18%). At the Si and Ge of a channel, its barriers counted from H₂ in the gas were on average 0.33 eV too low (21%), and its energies to free an H atom 0.48 eV too high (18%). Some of the measured barriers count from H₂ dissolved in the oxide, which could move that first error by 0.1 eV (6%) either way. Those are all in Si, SiGe, SiC or SiO₂, and no other material's, passivant's or step's energy was checked. r²SCAN's anharmonic X–H stretches were on average 2.6% from 12 measured ones, some of them on free surfaces. That failed our check, as it did no better between like cases than predicting no change. Against 10 measured levels of dangling bonds at Si and SiC under SiO₂, HSE06 was 0.58 eV off on average (28% of the gap). That failed our check, as it did no better between like cases than predicting no change. On Si its +1/0 levels were on average 0.31 eV too low (28%), and its 0/−1 levels 0.13 eV too high (12%). On SiC those of a C adatom over a second-layer C, which may not be the measured centre, were 2.01 eV too high (62%). Against 46 measured levels of main-group defects in bulk crystals, placed in the middle of such stacks' channels, HSE06 gave a value for 43, and was 0.13 eV off on average (7% of the gap). That missed our marks, but beat predicting no change between like cases. Against 24 measured levels of transition metals placed likewise, HSE06 was 0.18 eV off on average (13% of the gap). That passed our check. Against 9 measured levels in insulators, which are less surely assigned, HSE06 gave a value for 7, and was 0.54 eV off on average (8% of the insulator's calculated gap), mostly too low. That missed our marks, but beat predicting no change between like cases. Against 36 measured valence offsets at insulators, HSE06 was 0.73 eV off on average (36% of their size), mostly too low. That missed our marks, but beat predicting no change between like cases. HSE06's isotropic hyperfine couplings were a median of 22% from 9 measured ones. That missed our marks, but beat predicting no change between like cases. For monoclinic HfO₂(001) on amorphous SiO₂, the HSE06 barrier for holes from monoclinic HfO₂ into amorphous SiO₂, as a mean over its interfaces, is 0.44 eV (43%) under the median of 2 laboratories' measurements."], "members": [{"member": "at a depth of 2.5 Å (O114, which was bonded to four Hf)", "note": "In HSE06's charge +4 the passivant has left the vacancy's neighbours, and bonds only to O191 and O241. That charge's energies and levels are those of the open vacancy with the passivant beside it. In HSE06's charge +3 the passivant has left the vacancy's neighbours, and bonds only to O191 and O241. That charge's energies and levels are those of the open vacancy with the passivant beside it.", "HSE06": 5.2, "HISS": 5.93, "TASK": 4.94, "r²SCAN": 4.42}, {"member": "at a depth of 5.9 Å (O52, which was bonded to three Hf)", "note": "In HSE06's charge +4 the passivant has left the vacancy's neighbours, and bonds only to O99 and O92. That charge's energies and levels are those of the open vacancy with the passivant beside it. In HSE06's charge +3 the passivant has left the vacancy's neighbours, and bonds only to O92 and O99. That charge's energies and levels are those of the open vacancy with the passivant beside it. With the passivant: In HSE06 the far atoms' potential fits the model of charge −4 poorly, so its correction is less sure.", "HSE06": 5.27, "HISS": 6.0, "TASK": 4.96, "r²SCAN": 4.5}], "agreement": {"margin": 0.05, "HISS against HSE06": {"on_each_member's_sign": {"agree": 2, "disagree": 0}, "on_each_pair's_order": {"agree": 1, "disagree": 0}, "mean_difference": 0.73, "mean_absolute_difference_as_percent_of_the_mean_size": 13.9, "mean_absolute_difference_in_changes_between_members_as_percent_of_their_mean_size": 0.0}, "TASK against HSE06": {"on_each_member's_sign": {"agree": 2, "disagree": 0}, "on_each_pair's_order": {"agree": 0, "disagree": 0, "too_close_to_tell": 1}, "mean_difference": -0.285, "mean_absolute_difference_as_percent_of_the_mean_size": 5.4, "mean_absolute_difference_in_changes_between_members_as_percent_of_their_mean_size": 71.4}, "r²SCAN against HSE06": {"on_each_member's_sign": {"agree": 2, "disagree": 0}, "on_each_pair's_order": {"agree": 1, "disagree": 0}, "mean_difference": -0.775, "mean_absolute_difference_as_percent_of_the_mean_size": 14.8, "mean_absolute_difference_in_changes_between_members_as_percent_of_their_mean_size": 14.3}}}]}